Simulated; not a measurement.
{"formula": "Mg3(BO3)F3", "space_group": "P6_3/m", "property": "Seebeck coefficient against doping and temperature", "of": {"carriers": "holes"}, "method": {"name": "Boltzmann equation at a constant relaxation time, on r²SCAN's bands with spin–orbit coupling", "program": "The DFT code and BoltzTraP2 26.3.1", "known_error": "In our only tests with gaps over 1 eV in r²SCAN, on three oxides and TiCoSb, whose gaps reach 2.2 eV, it fell short of all 14 measured coefficients, typically by a third."}, "notes": ["BoltzTraP2 interpolated the bands from 80 k-points that symmetry leaves distinct, and misses further points near the edges by about 1 meV.", "Each mass is that of one parabolic band with as many holes and the same conductivity or Seebeck coefficient.", "The values without an axis are for grains of all orientations side by side.", "While one sign of carrier conducts, the coefficient depends on how the relaxation time changes with energy, and not on its length. The second set of values has scattering in proportion to the density of states, which in doped crystals missed measurements by more, nearly always falling short, and sometimes had the wrong sign.", "Doping only moves the Fermi level in the static crystal's bands, which is crude at 10²¹ per cm³. Phonon drag and polarons are left out, and whether the crystal can be so doped or so heated isn't calculated.", "The remaining notes are on the crystal's structure and ground state.", "The gap in r²SCAN is typically 20 to 30% too narrow, by our tests."], "caution": "Some of these results are doubtful; see the notes after them.", "values": {"net_doping_per_cm3": [1e+18, 1e+19, 1e+20, 1e+21], "seebeck_coefficient_microvolt_per_K": {"300 K": [875, 677, 479, 278], "600 K": [921, 723, 525, 326], "900 K": [959, 761, 562, 364]}, "seebeck_coefficient_with_scattering_by_density_of_states_microvolt_per_K": {"300 K": [937, 740, 542, 344], "600 K": [1040, 843, 645, 446], "900 K": [1065, 866, 668, 468]}, "seebeck_coefficient_by_axis_microvolt_per_K": {"a": {"300 K": [874, 676, 477, 277], "600 K": [894, 696, 497, 296], "900 K": [902, 703, 505, 304]}, "c": {"300 K": [877, 679, 481, 281], "600 K": [959, 762, 564, 367], "900 K": [1011, 814, 615, 417]}}, "conductivity_over_relaxation_time_1e18_per_ohm_m_s": {"300 K": [0.00064, 0.0064, 0.064, 0.63], "600 K": [0.00058, 0.0058, 0.058, 0.57], "900 K": [0.00062, 0.0062, 0.062, 0.62]}, "conductivity_over_relaxation_time_by_axis_1e18_per_ohm_m_s": {"a": {"300 K": [0.00061, 0.0061, 0.061, 0.6], "600 K": [0.00051, 0.0051, 0.05, 0.5], "900 K": [0.00044, 0.0044, 0.044, 0.43]}, "c": {"300 K": [0.0007, 0.007, 0.07, 0.69], "600 K": [0.00072, 0.0072, 0.072, 0.72], "900 K": [0.00096, 0.0097, 0.097, 0.98]}}, "fermi_level_below_the_valence_band_top_eV": {"300 K": [-0.22, -0.16, -0.1, -0.04], "600 K": [-0.47, -0.35, -0.23, -0.11], "900 K": [-0.72, -0.54, -0.37, -0.18]}, "conductivity_mass_in_electron_masses": {"300 K": [44, 44, 44, 45], "600 K": [49, 49, 49, 49], "900 K": [46, 46, 46, 46]}, "seebeck_mass_in_electron_masses": {"300 K": [19, 19, 19, 18], "600 K": [14, 14, 14, 14], "900 K": [12, 12, 12, 12]}, "highest_power_factor_over_relaxation_time_1e10_W_per_m_K2_s": {"300 K": 4.9, "600 K": 6.1, "900 K": 8.2}, "doping_at_that_power_factor_per_cm3": {"300 K": 1e+21, "600 K": 1e+21, "900 K": 1e+21}, "seebeck_coefficient_at_that_power_factor_microvolt_per_K": {"300 K": 278, "600 K": 326, "900 K": 364}, "gap_of_these_bands_eV": 6.42}, "structure": {"cell": {"a": 8.806, "c": 3.088}, "sites": [["Mg", "6h", 0.367, 0.0299, 0.25], ["B", "2c", "1/3", "2/3", 0.25], ["O", "6h", 0.1545, 0.6042, 0.25], ["F", "6h", 0.3, 0.2101, 0.25]], "relaxed_in": "r²SCAN", "starting_structure": "a calculated one from the Materials Project"}, "ground_state": {"method": "r²SCAN", "program": "dft", "energy_above_hull_meV_per_atom": 0, "magnetic_order": "none"}, "notes_on_the_results": {"notes": ["The holes are so heavy that they may hop rather than move in bands, which the calculation assumes.", "The bands have a gap of 6.42 eV, against a gap of 6.42 eV without spin–orbit coupling.", "Within 0.3 eV of their top, the valence bands have maxima at a point near k = (0, 0, 0.25) (2 valleys), at H (one valley, 0.02 eV lower), at M (one valley, 0.14 eV lower) and at Γ (one valley, 0.14 eV lower). Here k is in the reciprocal axes of the conventional cell. Valleys with a barrier of under 15 meV between them count as one.", "The highest power factor is sought among the dopings of 10¹⁷ to 10²¹ per cm³ that give the coefficient the carriers' own sign, and leave the Fermi level within 0.5 eV of the gap. At 300, 600 and 900 K it is still rising at one of those limits."]}, "run_times": {"this_property": ["r²SCAN+SOC single point with band energies, 3 runs (20 atoms, 72 k-points): from 8 s (bands at 12 k-points) to 17 s (bands at 73 k-points) on 16 vCPUs (AMD EPYC), summing to 36 s.", "BoltzTraP2, band interpolation and Boltzmann transport (20 atoms, 12 bands, 80 irreducible k-points): 6 s on 4 vCPUs (AMD EPYC).", "BoltzTraP2, band interpolation and search for valleys (20 atoms, 12 bands, 80 irreducible k-points): 3 s on 4 vCPUs (AMD EPYC).", "Together these used 10 vCPU-minutes."]}}